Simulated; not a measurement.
{"formula": "AgPtO2", "space_group": "P2/m", "property": "doping limits", "method": {"name": "r²SCAN supercells of the charged native defects, at one k-point, corrected for their size, and set against HSE06's band edges", "program": "VASP 6.6.1, with our DFT code for the band edges and the permittivity, and pydefect 0.10.1 for the correction", "known_error": "Where two crystals' limits differed by 0.75 eV or more, the one with the lower value had reached the higher measured carrier density in 26 of 26 p-type pairs, mostly against three oxides, and 36 of 47 n-type ones, and in wide gaps the limits can be too hopeful by 0.7 eV or more."}, "notes": ["The limits are from vacancies of Ag, Pt and O; interstitial Ag, Pt and O; the antisites Ag on Pt, Ag on O, Pt on Ag, Pt on O, O on Ag and O on Pt. Net charges are in brackets, with any spin. The elements' usual charges are no guide here, so each is taken with its electrons paired at growing charges of both signs, up to one that is too great for it, and beyond 4 only as far as its ions' full charges lead. Unpaired electrons are tried where one of those states has a level for them. A listed state needn't be the defect's stable one anywhere in the gap, and at a high charge may include carriers that the host traps beside it. A defect that rebuilds its bonds in a way that wasn't calculated may cost less, which would make a limit too hopeful. The supercell has 72 atoms, and its images lie 10.8 Å apart. There, at one mean-value k-point, away from Γ, VASP relaxed 190 defect structures with PBEsol, and then, with r²SCAN, each defect's best at each charge that it held. A relaxation stops, often at its first step in the second functional, once it is predicted to gain under 4 meV more in the first or 8 meV in the second, and that gain is counted. One that runs out of steps may have up to 50 meV left. The size correction (after Kumagai and Oba) uses a static permittivity of 12.5 to 16.0 by axis.", "A limit is the Fermi level at which the first of these native defects costs nothing, and says nothing of whether a dopant dissolves or is shallow.", "The remaining notes are on the crystal's structure and ground state.", "r²SCAN puts Cu's and Ag's filled d levels too high, so such a compound's gap is typically 0.8 to 1.5 eV too narrow, and can close."], "caution": "The crystal's structure or ground state is in some doubt; see the notes after the results.", "structure": {"cell": {"a": 6.244, "b": 3.091, "c": 6.358, "beta": 117.71}, "sites": [["Ag", "1a", 0, 0, 0], ["Ag", "1c", 0, 0, 0.5], ["Pt", "1d", 0.5, 0, 0], ["Pt", "1h", 0.5, 0.5, 0.5], ["O", "2m", 0.2666, 0, 0.3667], ["O", "2n", 0.4119, 0.5, 0.769]], "relaxed_in": "r²SCAN", "starting_structure": "a calculated one from the Materials Project"}, "values": {"host_band_gap_eV": 1.66, "p_type_limit_above_valence_band_eV": -0.12, "n_type_limit_below_conduction_band_eV": 0.4, "growth_for_these_limits": "the one that needs the least gas"}, "ground_state": {"method": "r²SCAN", "program": "our DFT code", "energy_above_hull_meV_per_atom": 23, "magnetic_order": "none"}, "notes_on_the_results": {"notes": ["Aligned by the mean electrostatic potential, HSE06's valence-band top lies 0.74 eV below r²SCAN's, and its conduction-band bottom 0.33 eV above r²SCAN's, whose gap is 0.59 eV with the supercell's settings. These values leave out spin–orbit coupling, which hardly changes the ground state's gap. The chemical potentials are bounded by the crystal's competing phases, calculated in our DFT code with r²SCAN at 0 K, and by O₂ at 1000 K and 1 bar, with free energies from CODATA and the NIST-JANAF tables. Any lower form of its own formula is ignored. These energies put the crystal 23 meV per atom above its competing phases of other formulas, which is within the functional's error, so it is taken as level with them, which narrows the chemical potentials' range or fixes them.", "p-type limit: −0.12 eV, counted from the valence-band top into the gap, and so inside the band. Only with the Fermi level there would Ag on Pt (+) cost nothing. By HSE06's edges that is too near the edge to tell whether p-type doping is hindered. This is with chemical potentials, counted from the elements at 0 K, of 0.00 eV for Ag, −0.21 eV for Pt and −0.86 eV for O, in equilibrium with elemental Ag, solid AgPt₃O₆ from Alexandria and solid PtAg₇ from Alexandria. By these energies the crystal can't form from O₂ at 1000 K and 1 bar (−1.10 eV for O), so the growth that needs the least of that gas is taken, whether or not it is the best. For p-type doping it is usually the worst. The limit depends on how stable solid AgPt₃O₆ and solid PtAg₇ really are, for which only a predicted structure was used.", "In that growth, with the Fermi level at the valence-band top, the formation energies, in the order in which the donors would pin it, are 0.12 eV for Ag on Pt (+), 0.31 eV for Pt on Ag (+), 0.33 eV for interstitial Ag (+), 1.10 eV for interstitial Pt (2+), 1.50 eV for interstitial Pt (+, spin 1/2), 1.52 eV for Ag on O (+), 8.83 eV for O on Pt (4+), 4.58 eV for interstitial O (2+), 2.44 eV for interstitial O (+, spin 3/2), 5.28 eV for the Pt vacancy (2+, spin 1), 5.94 eV for O on Pt (2+), 3.05 eV for Pt on O (+, spin 1/2) and 4.04 eV for O on Pt (+, spin 1/2). Where a defect costs more at a greater charge, by these energies it never takes that charge with the Fermi level in the gap. Ag on Pt (+) has 4 O at 2.07 Å, where Pt had 4 O at 2.02 Å.", "n-type limit: 0.40 eV, counted from the conduction-band bottom into the gap. With the Fermi level there, the Ag vacancy (−) costs nothing. This is in the same growth. The limit depends on how stable solid AgPt₃O₆ and solid PtAg₇ really are, for which only a predicted structure was used.", "In that growth, with the Fermi level at the conduction-band bottom, the formation energies, in the order in which the acceptors would pin it, are −0.40 eV for the Ag vacancy (−), −0.06 eV for the Pt vacancy (2−), 0.25 eV for Ag on Pt (−), 0.53 eV for the O vacancy (2−), 0.77 eV for Ag on Pt (2−, spin 1/2), 0.45 eV for Pt on Ag (−), 1.95 eV for the Pt vacancy (4−), 1.49 eV for Ag on Pt (3−), 1.13 eV for O on Ag (2−, spin 1/2), 1.75 eV for the Pt vacancy (3−, spin 1/2), 0.63 eV for the O vacancy (−, spin 1/2), 2.14 eV for O on Ag (3−), 2.71 eV for Pt on O (3−, spin 1/2), 3.05 eV for Ag on O (3−), 4.29 eV for O on Pt (4−), 2.16 eV for Ag on O (2−, spin 1/2), 3.30 eV for O on Pt (3−, spin 1/2), 2.22 eV for interstitial O (2−), 2.36 eV for O on Pt (2−), 2.50 eV for Pt on O (2−), 1.27 eV for the Pt vacancy (−, spin 1/2), 1.33 eV for interstitial O (−, spin 1/2), 1.80 eV for O on Ag (−), 4.10 eV for interstitial Pt (2−), 2.30 eV for interstitial Ag (−), 2.37 eV for Ag on O (−, spin 1), 2.67 eV for Pt on O (−, spin 1/2), 3.57 eV for interstitial Pt (−, spin 1/2) and 3.73 eV for O on Pt (−, spin 1/2). Where a defect costs more at a greater charge, by these energies it never takes that charge with the Fermi level in the gap. For Pt on O (4−) there is only a rough estimate from PBEsol, by which it would pin the Fermi level later. Around the Ag vacancy (−), its 2 nearest O (at first 2.19 Å away) move about 0.05 Å inwards.", "The Ag vacancy (+), the Pt vacancy (4+), the Pt vacancy (3+), the Pt vacancy (+), the O vacancy (2+), the O vacancy (+), interstitial Ag (3+), interstitial Ag (2+), interstitial Pt (4+), interstitial Pt (3+), interstitial O (4+), interstitial O (3+), Ag on Pt (3+), Ag on Pt (2+), Ag on O (3+), Ag on O (2+), Pt on Ag (3+), Pt on Ag (2+), Pt on O (2+), O on Ag (+) and O on Pt (3+) are left out, since each doesn't hold that charge here, and takes electrons from the valence band or from distant atoms. The Ag vacancy (3−), the Ag vacancy (2−), the O vacancy (4−), the O vacancy (3−), interstitial Ag (3−), interstitial Ag (2−), interstitial Pt (4−), interstitial Pt (3−), interstitial O (4−), interstitial O (3−), Pt on Ag (3−), Pt on Ag (2−), O on Pt (6−) and O on Pt (5−) are left out, since each doesn't hold that charge here, and gives electrons to the conduction band or to distant atoms. Whether a defect holds a charge was tested only in PBEsol or r²SCAN, so a state that is left out might be held with the Fermi level between r²SCAN's band edge and HSE06's. The p-type limit lies beyond r²SCAN's own band edge, so such a state could pin the Fermi level sooner. A hole or an electron in a wide orbital that is made of a band's own states is taken to move with that band's edge from r²SCAN to HSE06. The formation energies above include that change, which is 2.95 eV for the Pt vacancy (2+, spin 1), 2.95 eV for interstitial O (2+), 0.74 eV for interstitial O (+, spin 3/2), 0.74 eV for Pt on O (+, spin 1/2), 2.95 eV for O on Pt (2+), 4.43 eV for O on Pt (4+), 0.74 eV for O on Pt (+, spin 1/2), 0.74 eV for the Pt vacancy (−, spin 1/2), 0.67 eV for interstitial Ag (−), 0.67 eV for interstitial Pt (2−), 0.33 eV for interstitial Pt (−, spin 1/2), 0.67 eV for interstitial O (2−), 0.67 eV for Ag on Pt (3−), 0.33 eV for Ag on Pt (2−, spin 1/2), 0.33 eV for Ag on O (−, spin 1), 0.67 eV for Ag on O (3−), 0.67 eV for O on Ag (3−), 0.67 eV for O on Pt (4−), 0.74 eV for O on Pt (−, spin 1/2) and 0.33 eV for O on Pt (3−, spin 1/2).", "The remaining notes are on the crystal's structure and ground state.", "Learned potentials relaxed some other structures of this formula and put them higher, and DFT didn't calculate them, so one may still be lower."]}, "run_times": {"this_property": ["Our DFT code, r²SCAN single point (8 atoms, 96 k-points): 9 s on 4 vCPUs (Intel Xeon Platinum 8488C).", "Our DFT code, HSE06 single point with band energies (8 atoms, 150 k-points, bands at 5 k-points): 88 s on 16 vCPUs (AMD EPYC).", "Our DFT code, r²SCAN single point with band energies (8 atoms, 192 k-points, bands at 4 k-points): 9 s on 4 vCPUs (Intel Xeon).", "Our DFT code, r²SCAN DFPT Γ-point phonons, permittivity and Born charges with their ground state (8 atoms, 200 k-points, further k-points of its own for the field's response): 5 s on one H100 GPU.", "pydefect, finite-size charge corrections, 238 runs: 2 to 4 s each on 4 vCPUs, summing to 8.3 min.", "Its runs, timed or not, include those on the perfect crystal, and any on an element, but not those behind its hull of competing phases."]}}